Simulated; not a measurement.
{"formula": "CdTe", "space_group": "F-43m", "property": "point defect", "of": {"defect": "Fe on Cd's site"}, "method": {"name": "HSE06 supercell at one k-point, with the atoms relaxed from where r²SCAN+rVV10 left them after a search in PBEsol, and corrected for its size, with r²SCAN+rVV10's changes of energy in a larger supercell of 128 atoms", "program": "VASP 6.6.1, with our DFT code for the band gap and the permittivities, and pydefect 0.10.1 for the correction", "known_error": "Twelve levels of V to Ni in five semiconductors, none an oxide or halide, lay 0.2 eV too near the valence band on average and up to 0.75; those tests had no larger supercell and no relaxation in the hybrid. This method failed a later check on 3d metals on a host atom's site, though it would have passed without the cases in Ge. It missed 10 of 29 measured levels, and we allowed at most a fifth. With each missed one put at a band edge, it was off by 22% of the gap on average, and a guess of mid-gap by 22%. That leaves out 16 more, which it hadn't settled or hadn't been run for. Of the 14 in hosts other than Ge it missed 1, and was off by 9%, against that guess's 22%."}, "notes": ["Charges from +2 to −2 were calculated, in a supercell of 54 atoms whose images lie 13.8 Å apart. There, at one mean-value k-point, away from Γ, VASP relaxed 25 defect structures with PBEsol, and then, with r²SCAN+rVV10, the best at each charge that the defect held. A relaxation stops, often at its first step in the second functional, once it is predicted to gain under 4 meV more in the first or 8 meV in the second, and that gain is counted. One that runs out of steps may have up to 50 meV left. The size correction (after Kumagai and Oba) uses a static permittivity of 10.5.", "Where Fe has a partly filled d or f shell, its levels are less sure, since its starting structures and spins come from semilocal functionals, and a hybrid too can misplace such a shell.", "An electron that might trap itself beside it wasn't sought. Only the nearest neighbours are listed, so longer bonds may be left out.", "The remaining notes are on the crystal's structure and ground state.", "Without spin–orbit coupling, a narrow gap in r²SCAN+rVV10 of a compound of Sb, Te, Hg or Tl can be too wide as well as too narrow.", "With spin–orbit coupling a gap in r²SCAN+rVV10 is usually too narrow, so it needn't be nearer the real one than the gap without."], "values": {"host_band_gap_eV": 1.57, "stable_charges": [0], "transition_levels": []}, "structure": {"cell": {"a": 6.52}, "sites": [["Cd", "4a", 0, 0, 0], ["Te", "4c", 0.25, 0.25, 0.25]], "relaxed_in": "r²SCAN+rVV10", "starting_structure": "a measured one from the Crystallography Open Database"}, "ground_state": {"method": "r²SCAN+rVV10", "program": "our DFT code", "energy_above_hull_meV_per_atom": 0, "magnetic_order": "none"}, "notes_on_the_results": {"notes": ["VASP then relaxed the perfect cell and five of the defect's structures in HSE06, on the same lattice but without dispersion forces. The perfect cell's atoms hardly moved. The valence-band top is the perfect cell's highest level, moved by r²SCAN's step from its k-point to the true top, and the gap of 1.6 eV is HSE06's by our DFT code. These values leave out spin–orbit coupling, which narrows the ground state's gap by 0.26 eV.", "With r²SCAN+rVV10, VASP also relaxed the states that are stable or nearly so in a larger supercell, of 128 atoms whose images lie 18.4 Å apart, and corrected them likewise. That changed their energies by −0.04 eV at +1, −0.01 eV at 0 and −0.01 eV at −1. HSE06 wasn't run in that cell, and its energies at those charges are given the same changes.", "The defect is neutral at every Fermi level, with no level found in the gap. No positive state was found to be stable in the gap (though the crossing (+1/0) lies only 0.08 eV inside the valence band). No negative state was found to be stable in the gap (though the crossing (0/−1) lies only 0.37 eV inside the conduction band).", "Counting from the valence-band top, the study from r²SCAN+rVV10's energies, in the same gap, has (+1/0) at 0.41 eV.", "At a charge of 0, with four unpaired electrons and 97% of the atoms' spin on one Fe, it has 4 Te at 2.71 Å, where Cd had 4 Te at 2.82 Å.", "The defect's own relaxation in HSE06 gained 0.02 eV at +2, 0.00 eV at +1, 0.02 eV at 0 and 0.02 eV at −1.", "The functionals r²SCAN+rVV10, HSE06 and DD-RSH-CAM disagree on whether this defect can turn positive (a donor level): in r²SCAN+rVV10 it is stable at a charge of +1 and 0; in HSE06 and DD-RSH-CAM at 0. A level counts here however deep it is, and needn't dope the crystal. No level has a value in two of them. These results aren't independent: each hybrid starts from r²SCAN+rVV10's structures and spins and tries no other charge, and r²SCAN+rVV10 takes HSE06's band edges."]}, "run_times": {"this_property": ["Our DFT code, r²SCAN single point, 2 runs (2 atoms): 2 s (5×5×5 k-mesh) and 3 s (8×8×8 k-mesh) on 4 vCPUs (Intel Xeon 6975P-C).", "Our DFT code, r²SCAN single point with band energies, 3 runs (2 atoms): from 3 s (7×7×7 k-mesh, bands at 4 k-points) to 5 s (5×5×5 k-mesh, bands at 2 k-points) on 4 vCPUs, summing to 12 s.", "Our DFT code, HSE06 single point (2 atoms, 6×6×6 k-mesh): 4 s on 16 vCPUs (AMD EPYC).", "Our DFT code, r²SCAN DFPT Γ-point phonons, permittivity and Born charges with their ground state (2 atoms, 7×7×7 k-mesh, 10×10×10 k-mesh for the density and further k-points of its own for the field's response): 36 s on 4 vCPUs (AMD EPYC).", "pydefect, finite-size charge corrections, 31 runs: 2 to 3 s each on 4 vCPUs, summing to 70 s.", "Its runs, timed or not, include those on the perfect crystal, and the semilocal search for the defect's structures."]}}